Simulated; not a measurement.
{"formula": "MnGeO4", "space_group": "Cmmm", "property": "effective masses", "method": {"name": "r²SCAN+U without spin–orbit coupling or phonons, as the bare bands' conductivity masses, averaged over each edge's carriers at 300 K", "program": "The DFT code and BoltzTraP2 26.3.1", "known_error": "We have no test on magnets, whose masses depend strongly on the functional and the U."}, "notes": ["A carrier's mass is the harmonic mean over directions.", "The distance to the next band is the least at one k-point, among the states within 0.1 eV of the edge.", "The moments are held in their order, which a real crystal may have lost at 300 K. Another order, even of nearly the same energy, can halve or double a heavy mass.", "These masses can depend strongly on the U, and with the same U two codes differed by a quarter in one of our tests. Real carriers in such a crystal may hop as small polarons, which are left out.", "The remaining notes are on the crystal's structure and ground state.", "In our tests on oxides, the gap in r²SCAN with a U missed measured ones by 0.5 eV on average, and was about as often too wide as too narrow.", "r²SCAN+U can choose the wrong magnetic order, or give one to a crystal that really has none."], "caution": "Some of these results are doubtful; see the notes after them.", "structure": {"cell": {"a": 6.216, "b": 6.245, "c": 2.875}, "sites": [["Mn", "2a", 0, 0, 0], ["Ge", "2c", 0.5, 0, 0.5], ["O", "4g", 0.3064, 0, 0], ["O", "4j", 0, 0.1948, 0.5]], "relaxed_in": "r²SCAN+U (U = 1.7 eV on Mn)", "starting_structure": "a guess, made by putting other elements into another crystal's structure, and relaxing or resizing it with learned potentials"}, "values": {"electron_mass_mₑ": 0.49, "electron_masses_by_direction_mₑ": {"along a": 0.26, "along b": 0.75, "along c": 0.95}, "electron_density_of_states_mass_mₑ": 0.55, "effective_density_of_conduction_states_at_300_K_per_cm3": 1e+19, "distance_to_the_next_conduction_band_of_its_spin_eV": 0.95, "hole_mass_mₑ": 1.6, "hole_masses_by_direction_mₑ": {"along b": 1.2, "along c": 1.7, "along a": 2.0}, "hole_density_of_states_mass_mₑ": 1.5, "effective_density_of_valence_states_at_300_K_per_cm3": 4.8e+19, "distance_to_the_next_valence_band_of_its_spin_eV": 0.44}, "ground_state": {"method": "r²SCAN+U", "program": "dft", "energy_above_hull_meV_per_atom": 0, "magnetic_order": "antiferromagnetic"}, "notes_on_the_results": {"notes": ["The gap of these bands, 1.01 eV, is well under HSE06's, 2.16, but HSE06 can overstate the gaps of such compounds, so either may be the nearer.", "The magnetic cell is twice as large as the crystal's primitive cell. That folds the bands, so the next band can be the same one, brought from another wavevector."]}, "run_times": {"this_property": ["r²SCAN+U single point with band energies, 6 runs (12 atoms, 330 k-points, spin-polarised): from 10 s (bands at 202 k-points) to 13 s (bands at 320 k-points) on 16 vCPUs (AMD EPYC), summing to 72 s.", "BoltzTraP2, band interpolation and Boltzmann transport (12 atoms, 6 bands, 648 irreducible k-points): 34 s on 4 vCPUs (Intel Xeon).", "Together these used 21 vCPU-minutes."]}}